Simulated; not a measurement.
{"formula": "Sr2InSbS5", "space_group": "Cmc2_1", "property": "Mössbauer parameters", "of": {"nucleus": "121Sb"}, "method": {"name": "r²SCAN+rVV10", "program": "dft", "known_error": "In our tests its isomer shifts missed 16 measured ones by 0.5 mm/s on average, and its quadrupole couplings missed 83 measured ones of various elements, three of them Sb's, by 10% in the median."}, "notes": ["The parameters are for atoms at rest. Velocities are for the γ ray of 37.13 keV. The coupling is eQVzz, for the ground level's tabulated quadrupole moment Q of −543 mb (Stone, IAEA, INDC(NDS)-0833, 2021).", "The isomer shift is against InSb, from the density at the nucleus by a straight line that is fitted to the measured shifts of 16 sites. In our tests that line put InSb itself at +0.47 mm/s, and not at zero. How well it ranks similar crystals hasn't been tested.", "Spin–orbit coupling is left out, which can move the gradients at and beside In and Sb. In our tests it moved some heavy elements' by next to nothing, and Bi's in Bi₂Se₃ by over half.", "The remaining notes are on the crystal's structure and ground state.", "The gap in r²SCAN+rVV10 is typically 20 to 30% too narrow, by our tests."], "values": {"sites": {"Sb": {"isomer_shift_mm_per_s": -7.96, "quadrupole_coupling_mm_per_s": 6.5, "Vzz_1e21_V_per_m2": -14.8, "asymmetry": 0.05, "Vzz_axis": "along b (towards a neighbouring S)"}}}, "structure": {"cell": {"a": 4.04, "b": 17.689, "c": 12.366}, "sites": [["Sr", "4a", 0, 0.1104, 0], ["Sr", "4a", 0, 0.1297, 0.377], ["In", "4a", 0, 0.4433, 0.2373], ["Sb", "4a", 0, 0.2195, 0.6628], ["S", "4a", 0, 0.0429, 0.624], ["S", "4a", 0, 0.2806, 0.0179], ["S", "4a", 0, 0.3125, 0.323], ["S", "4a", 0, 0.3585, 0.6849], ["S", "4a", 0, 0.4942, 0.9111]], "relaxed_in": "r²SCAN+rVV10", "starting_structure": "a calculated one from the Alexandria database"}, "ground_state": {"method": "r²SCAN+rVV10", "program": "dft", "energy_above_hull_meV_per_atom": 14, "magnetic_order": "none"}, "notes_on_the_results": {"notes": ["By Löwdin's projections, Sb's valence shell holds 1.88 s and 2.26 p electrons, of which the p orbital along the axis of Vzz holds 0.79 electrons, and the two across it 0.74 each on average. These counts move charge from anions to cations, so they compare only between sites with like neighbours, and to about 0.03 electron. In our tests an imbalance of under 0.2 electron followed the gradient poorly. In a few test crystals an s electron was worth about −19 mm/s of shift, and a p electron +1."]}, "run_times": {"this_property": ["r²SCAN+rVV10 single point with electric field gradients (18 atoms, 120 k-points): 21 s on 16 vCPUs (AMD EPYC).", "r²SCAN+rVV10 single point (18 atoms, 120 k-points): 30 s on 16 vCPUs (AMD EPYC).", "Together these used 14 vCPU-minutes."]}}